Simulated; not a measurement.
{"formula": "In3(BF4)F2", "space_group": "Cmcm", "property": "effective masses", "method": {"name": "r²SCAN+rVV10 without spin–orbit coupling or phonons, as the bare bands' conductivity masses, averaged over each edge's carriers at 300 K", "program": "The DFT code and BoltzTraP2 26.3.1", "known_error": "In our tests against HSE06 with spin–orbit coupling, r²SCAN's mean masses were 8% off for the electrons of 12 semiconductors and 13% off for the holes of nine, which were mostly too light."}, "notes": ["The layers lie in the ac plane.", "A carrier's mass is the harmonic mean over directions.", "The distance to the next band is the least at one k-point, among the states within 0.1 eV of the edge.", "Spin–orbit coupling on its heavy atoms can change the masses markedly.", "Coordinates of k are in the reciprocal axes of the conventional cell.", "The remaining notes are on the crystal's structure and ground state.", "The gap of a halide in r²SCAN+rVV10 is typically 25 to 35% too narrow, by our tests."], "structure": {"cell": {"a": 8.634, "b": 15.409, "c": 5.598}, "sites": [["In", "4c", 0, 0.0933, 0.25], ["In", "8g", 0.2529, 0.8801, 0.25], ["B", "4c", 0, 0.6374, 0.25], ["F", "8e", 0.1577, 0, 0], ["F", "8f", 0, 0.4159, 0.5444], ["F", "8g", 0.1334, 0.688, 0.25]], "relaxed_in": "r²SCAN+rVV10", "starting_structure": "a calculated one from the Alexandria database"}, "values": {"electron_mass_mₑ": 0.77, "electron_masses_by_direction_mₑ": {"along a": 0.49, "along c": 0.66, "along b": 3.0}, "electron_mass_within_layers_mₑ": 0.56, "electron_density_of_states_mass_mₑ": 1.7, "effective_density_of_conduction_states_at_300_K_per_cm3": 5.4e+19, "conduction_bottom_at": "near k = (0, 0, 0.28)", "distance_to_the_next_conduction_band_eV": 0.13, "hole_mass_mₑ": 0.99, "hole_masses_by_direction_mₑ": {"along c": 0.45, "along a": 1.7, "along b": 4.5}, "hole_mass_within_layers_mₑ": 0.71, "hole_density_of_states_mass_mₑ": 2.0, "effective_density_of_valence_states_at_300_K_per_cm3": 7.1e+19, "valence_top_at": "near k = (0.33, 1, 0)", "distance_to_the_next_valence_band_eV": 0.09}, "ground_state": {"method": "r²SCAN+rVV10", "program": "dft", "energy_above_hull_meV_per_atom": 74, "magnetic_order": "none"}, "run_times": {"this_property": ["r²SCAN+rVV10 single point with band energies, 6 runs (20 atoms, 24 k-points): from 10 s (bands at 33 k-points) to 28 s (bands at 183 k-points) on 16 vCPUs (AMD EPYC), summing to 2.1 min.", "r²SCAN+rVV10 single point with band energies (20 atoms, 24 k-points, bands at 1 k-point): 9 s on 4 vCPUs (AMD EPYC).", "BoltzTraP2, band interpolation and Boltzmann transport (20 atoms, 4 bands, 609 irreducible k-points): 10 s on 4 vCPUs (AMD EPYC).", "Together these used 35 vCPU-minutes."]}}